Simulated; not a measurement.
{"material": "amorphous SiO₂/largely crystalline HfO₂ with an oxide layer of 75% C and 25% La", "family": "dipole layers between amorphous silica and largely crystalline hafnia", "design": {"dopant": "La", "codopant": "C", "share": 75}, "added_cations_1e14_per_cm2": {"C": 5.44, "La": 1.81}, "method": "Learned potentials made this structure. NEP89 quenched the two films, and PET-MAD relaxed them, and then, with every mass set to 25 u, melted the middle of the stack at 5000 K, held it at 3200 K for 4.5 ps, cooled it to 1400 K in 9 ps and then to 100 K, and relaxed it. r²SCAN at 500 eV (PAW, Γ point, dipole correction) then relaxed it for up to 12 steps, towards 0.12 eV/Å. Atoms tagged 0 stayed where the potentials put them, and those tagged 2 moved as one body. The undoped stacks' and crystalline oxides' values were calculated beforehand in the DFT code, with the same PAW files. A threshold shift is the vacuum step of a blank, which is the same stack with a layer of HfO₂, less this stack's. In trials with C alone, no chain of bonds joined the silica to the hafnia in 12 of 16 cells. The shift of such a cell is that of two separate faces with the oxide between them, and not of a bonded gate stack. About half of the carbon was free CO₂.", "check_against_measurements": "This method missed its check: for six elements, differences between mean shifts were 0.32 V off, where 0.25 was allowed and predicting no change gives 0.44. That supports a large change's direction, and not its size. The other quantities are unchecked.", "limits": "There is no silicon channel, gate metal or fixed charge, and the layer was put at the interface by hand. The potentials have no explicit long-range electrostatics. PET-MAD's energies favour large dipoles more than r²SCAN's do, so it probably exaggerates differences between layers. The slab's free faces can set its gap. The melt's height is fixed by an assumed volume for each oxide, which the added thickness mostly repeats.", "note": "This is one small glass. Its step scatters from glass to glass by 0.6 to 1.2 V, depending on the layer, so only the mean of many is a prediction. A state's shares are as the DFT code divides it among the atoms, and another division would give other shares.", "zero_of_the_shifts": "The blank only adds HfO₂ to HfO₂, which should shift nothing, yet its vacuum step lies 0.26 ± 0.05 V from that of the stack with no layer, for an unknown cause. So the zero of these shifts is unsure by about that much, and those from the blank were mostly more negative than the measured ones.", "r2SCAN": {"vacuum_step_hafnia_less_silica_eV": -2.497, "slab_gap_eV": 3.441, "highest_filled_state_shares": {"O": 0.94, "Si": 0.0, "Hf": 0.03, "C": 0.01, "La": 0.03}, "lowest_empty_state_shares": {"O": 0.38, "Si": 0.0, "Hf": 0.62, "C": 0.0, "La": 0.0}, "threshold_shift_V": 1.326, "largest_force_left_eV_per_angstrom": 0.3, "dopants": {"C": {"effective_coordination_number": 2.47, "oxygen_bond_angstrom": 1.221, "share_of_its_oxygens_on_Si": 0.07, "share_of_its_oxygens_on_Hf": 0.4}, "La": {"effective_coordination_number": 4.08, "oxygen_bond_angstrom": 2.341, "share_of_its_oxygens_on_Si": 0.3, "share_of_its_oxygens_on_Hf": 0.5}}, "Si_O_Si_bridges": 46, "oxygens_on_one_Si": 4, "O_O_bonds": 0}, "structure_from_the_learned_potentials": {"cell_angstrom": [10.5, 10.5, 30.0], "elements": "O O O O O Si Si O O O O O O O Si O O Si O O O Si Si Si Si O O Si O O O Si O Si O O O O O O O Si O O O Si O Si O O Si Si O O Si O Si O O Si Si O O O Si O Si O O Si O Si Hf Hf Hf Hf Hf O O O O Hf O O Hf O Hf Hf Hf O O O O Hf O Hf O O O O O O O O O O O O O O O Hf Hf O Hf O Hf O O O Hf O Hf O O O O Hf O Hf O Hf Hf Hf O O O O O O O O O Hf C O O O La O La O O O O O C O C O O C C O O C O", "tags": "11101111001111100001111010001011000001101101100001000001001011000110000121212121212221212211122211122221221121121221221211112211111121221221221111111111111111111111111", "positions_angstrom": [[3.119, 9.161, 13.345], [1.882, 7.088, 10.418], [2.273, 4.58, 9.987], [6.349, 4.383, 5.753], [7.052, 9.035, 9.238], [3.868, 9.357, 11.936], [1.717, 5.578, 11.153], [4.865, 8.05, 11.543], [3.03, 7.819, 6.105], [0.044, 4.913, 8.483], [10.458, 0.285, 9.995], [8.182, 4.132, 11.898], [8.357, 10.318, 11.377], [5.944, 5.428, 11.592], [3.224, 4.312, 13.56], [4.617, 9.996, 6.274], [5.6, 1.878, 5.759], [1.66, 4.864, 8.54], [2.139, 3.711, 7.507], [2.638, 5.414, 12.478], [7.42, 7.76, 11.5], [6.652, 3.94, 11.365], [2.403, 8.478, 9.462], [7.954, 4.515, 6.017], [6.038, 6.982, 11.054], [3.749, 8.804, 8.454], [10.024, 2.492, 7.439], [2.183, 3.877, 5.886], [6.558, 3.302, 9.844], [4.959, 3.397, 7.832], [0.176, 10.283, 12.727], [9.628, 3.605, 11.363], [3.728, 3.622, 5.457], [8.817, 10.15, 6.153], [9.662, 0.844, 5.422], [1.021, 2.878, 5.291], [1.15, 9.013, 8.452], [5.919, 2.776, 12.245], [6.17, 6.686, 9.434], [2.187, 6.271, 7.944], [0.236, 4.833, 11.511], [4.529, 2.001, 11.845], [5.723, 0.973, 8.232], [9.446, 8.437, 9.877], [2.804, 9.454, 10.697], [6.803, 7.678, 8.304], [1.872, 5.429, 5.478], [10.202, 9.527, 8.936], [5.679, 7.827, 7.135], [4.559, 0.379, 12.086], [5.149, 3.364, 6.205], [10.038, 2.383, 5.811], [9.385, 9.998, 7.654], [8.171, 4.303, 7.633], [5.798, 0.552, 6.65], [4.313, 2.157, 10.22], [9.48, 3.697, 8.381], [8.848, 3.365, 5.271], [9.945, 2.12, 11.972], [4.233, 8.568, 6.94], [8.041, 8.938, 10.556], [9.304, 3.164, 9.845], [7.244, 10.468, 6.27], [8.555, 5.945, 5.501], [9.135, 7.288, 6.22], [3.452, 2.861, 12.764], [5.415, 2.414, 9.039], [8.223, 7.359, 7.579], [0.26, 7.228, 6.398], [1.817, 6.752, 6.433], [8.934, 8.699, 5.418], [9.889, 0.512, 11.527], [0.95, 1.309, 24.293], [4.967, 4.745, 20.458], [3.545, 3.059, 23.208], [0.807, 8.157, 20.855], [8.793, 6.559, 23.185], [3.689, 3.166, 21.121], [2.429, 4.808, 22.912], [3.91, 10.105, 21.183], [7.674, 4.81, 22.9], [2.507, 3.109, 18.437], [4.916, 3.063, 24.681], [7.358, 10.053, 24.718], [6.21, 1.307, 24.304], [9.003, 0.483, 20.257], [3.546, 6.561, 23.205], [9.542, 9.886, 18.391], [8.791, 10.059, 23.184], [2.102, 3.056, 24.729], [0.758, 9.304, 17.448], [1.034, 6.204, 20.777], [6.164, 2.972, 20.368], [6.21, 4.809, 24.301], [10.16, 3.058, 24.66], [0.955, 4.806, 24.295], [5.677, 7.735, 16.971], [7.422, 7.393, 14.542], [1.026, 3.414, 19.851], [4.955, 1.315, 22.722], [4.956, 8.309, 22.721], [7.359, 6.559, 24.716], [2.101, 6.559, 24.722], [3.968, 2.262, 16.984], [7.675, 8.308, 22.897], [10.202, 1.312, 22.703], [0.495, 1.058, 18.598], [9.127, 2.996, 20.961], [10.203, 8.313, 22.705], [6.337, 5.745, 19.368], [1.234, 7.448, 15.23], [6.212, 8.306, 24.3], [7.675, 1.842, 19.466], [7.358, 3.06, 24.718], [0.954, 8.31, 24.292], [4.021, 6.487, 21.061], [3.544, 10.062, 23.204], [4.914, 10.062, 24.676], [6.076, 0.603, 19.485], [2.1, 10.06, 24.725], [2.242, 10.04, 18.619], [8.748, 6.339, 21.086], [4.667, 1.442, 20.613], [1.165, 10.216, 20.692], [10.161, 6.56, 24.659], [4.914, 6.56, 24.681], [3.076, 1.387, 19.303], [6.21, 9.514, 17.859], [2.42, 8.26, 19.683], [4.429, 8.353, 20.378], [3.884, 4.486, 18.709], [10.165, 4.857, 20.588], [8.792, 3.06, 23.185], [0.257, 1.513, 20.529], [2.427, 1.311, 22.91], [10.203, 4.807, 22.707], [1.542, 3.551, 16.673], [2.43, 8.313, 22.911], [4.953, 4.814, 22.722], [9.072, 2.007, 15.389], [10.158, 10.065, 24.658], [7.674, 1.308, 22.906], [6.391, 8.442, 19.846], [7.841, 7.132, 19.416], [7.991, 2.418, 15.446], [3.016, 0.262, 16.72], [1.839, 4.08, 14.54], [4.312, 4.884, 14.572], [5.322, 5.639, 16.686], [7.343, 9.583, 15.297], [1.491, 10.138, 14.494], [9.689, 8.359, 19.769], [8.101, 8.467, 17.862], [8.246, 3.351, 18.163], [7.752, 5.194, 17.019], [7.96, 0.552, 17.857], [7.376, 8.483, 14.919], [6.916, 2.848, 15.492], [1.921, 6.998, 16.045], [5.243, 0.471, 16.638], [4.268, 9.36, 18.595], [4.1, 1.007, 16.775], [8.351, 4.602, 17.936], [2.628, 6.561, 16.848], [9.14, 5.319, 18.732], [1.639, 3.143, 15.441], [1.524, 1.958, 15.104]]}, "structure_after_r2SCAN": {"cell_angstrom": [10.5, 10.5, 30.0], "elements": "O O O O O Si Si O O O O O O O Si O O Si O O O Si Si Si Si O O Si O O O Si O Si O O O O O O O Si O O O Si O Si O O Si Si O O Si O Si O O Si Si O O O Si O Si O O Si O Si Hf Hf Hf Hf Hf O O O O Hf O O Hf O Hf Hf Hf O O O O Hf O Hf O O O O O O O O O O O O O O O Hf Hf O Hf O Hf O O O Hf O Hf O O O O Hf O Hf O Hf Hf Hf O O O O O O O O O Hf C O O O La O La O O O O O C O C O O C C O O C O", "tags": "11101111001111100001111010001011000001101101100001000001001011000110000121212121212221212211122211122221221121121221221211112211111121221221221111111111111111111111111", "positions_angstrom": [[3.188, 8.945, 13.275], [1.806, 7.06, 10.408], [2.238, 4.556, 9.988], [6.349, 4.383, 5.753], [7.014, 9.022, 9.238], [3.893, 9.244, 11.874], [1.609, 5.551, 11.115], [4.868, 7.958, 11.433], [3.03, 7.819, 6.105], [0.044, 4.913, 8.483], [10.434, 0.308, 9.948], [8.101, 4.002, 11.943], [8.285, 10.349, 11.301], [5.931, 5.376, 11.559], [2.96, 4.005, 13.34], [4.617, 9.996, 6.274], [5.6, 1.878, 5.759], [1.66, 4.864, 8.54], [2.139, 3.711, 7.507], [2.503, 5.29, 12.439], [7.416, 7.73, 11.477], [6.581, 3.866, 11.365], [2.388, 8.451, 9.438], [7.954, 4.515, 6.017], [6.059, 6.912, 11.0], [3.749, 8.804, 8.454], [10.024, 2.492, 7.439], [2.183, 3.877, 5.886], [6.526, 3.243, 9.849], [4.959, 3.397, 7.832], [0.075, 10.128, 12.585], [9.56, 3.558, 11.359], [3.728, 3.622, 5.457], [8.817, 10.15, 6.153], [9.662, 0.844, 5.422], [1.021, 2.878, 5.291], [1.15, 9.013, 8.452], [5.763, 2.727, 12.208], [6.23, 6.619, 9.395], [2.187, 6.271, 7.944], [0.126, 4.825, 11.466], [4.447, 1.86, 11.731], [5.723, 0.973, 8.232], [9.434, 8.445, 9.878], [2.78, 9.398, 10.688], [6.803, 7.678, 8.304], [1.872, 5.429, 5.478], [10.202, 9.527, 8.936], [5.679, 7.827, 7.135], [4.582, 0.259, 12.014], [5.149, 3.364, 6.205], [10.038, 2.383, 5.811], [9.385, 9.998, 7.654], [8.171, 4.303, 7.633], [5.798, 0.552, 6.65], [4.263, 2.061, 10.126], [9.48, 3.697, 8.381], [8.848, 3.365, 5.271], [9.939, 2.081, 11.939], [4.233, 8.568, 6.94], [8.016, 8.934, 10.539], [9.24, 3.163, 9.833], [7.244, 10.468, 6.27], [8.555, 5.945, 5.501], [9.135, 7.288, 6.22], [3.221, 2.614, 12.514], [5.397, 2.389, 9.013], [8.223, 7.359, 7.579], [0.26, 7.228, 6.398], [1.817, 6.752, 6.433], [8.934, 8.699, 5.418], [9.834, 0.495, 11.466], [0.999, 0.558, 23.584], [5.077, 4.023, 19.807], [3.594, 2.308, 22.499], [0.878, 7.39, 20.143], [8.842, 5.808, 22.476], [3.762, 2.425, 20.405], [2.477, 4.057, 22.204], [3.967, 9.353, 20.492], [7.722, 4.059, 22.192], [2.604, 2.474, 17.937], [4.964, 2.312, 23.973], [7.406, 9.302, 24.009], [6.258, 0.556, 23.596], [9.062, -0.266, 19.572], [3.594, 5.81, 22.497], [9.595, 9.2, 17.709], [8.84, 9.308, 22.475], [2.151, 2.306, 24.02], [0.827, 8.694, 16.728], [1.113, 5.45, 20.105], [6.223, 2.239, 19.657], [6.259, 4.058, 23.593], [10.209, 2.308, 23.951], [1.003, 4.056, 23.586], [5.686, 7.088, 16.467], [7.108, 6.404, 14.112], [1.106, 2.666, 19.336], [5.004, 0.564, 22.014], [5.004, 7.558, 22.012], [7.408, 5.808, 24.007], [2.149, 5.808, 24.013], [3.966, 1.677, 16.402], [7.723, 7.557, 22.188], [10.251, 0.561, 21.994], [0.525, 0.383, 17.94], [9.149, 2.26, 20.249], [10.252, 7.562, 21.996], [6.441, 5.017, 18.744], [1.0, 6.816, 14.594], [6.26, 7.556, 23.591], [7.769, 1.154, 18.768], [7.407, 2.309, 24.009], [1.003, 7.559, 23.584], [4.087, 5.755, 20.383], [3.592, 9.311, 22.496], [4.963, 9.311, 23.968], [6.225, -0.146, 18.868], [2.148, 9.309, 24.017], [2.325, 9.339, 17.986], [8.811, 5.632, 20.385], [4.754, 0.678, 19.909], [1.232, 9.461, 19.98], [10.21, 5.809, 23.95], [4.963, 5.81, 23.972], [3.124, 0.668, 18.672], [6.258, 8.854, 17.185], [2.494, 7.515, 18.973], [4.513, 7.611, 19.677], [3.968, 3.872, 18.102], [10.222, 4.127, 19.901], [8.84, 2.309, 22.476], [0.321, 0.768, 19.858], [2.476, 0.56, 22.201], [10.251, 4.056, 21.998], [1.486, 3.092, 16.367], [2.478, 7.562, 22.203], [5.002, 4.063, 22.013], [8.406, 1.509, 14.488], [10.207, 9.314, 23.95], [7.722, 0.558, 22.198], [6.473, 7.702, 19.172], [7.926, 6.42, 18.666], [7.412, 2.03, 14.767], [3.071, -0.331, 16.134], [1.565, 3.688, 14.241], [4.094, 4.428, 14.358], [5.335, 4.941, 16.163], [7.153, 8.67, 14.628], [1.353, 9.649, 14.293], [9.798, 7.6, 19.015], [8.159, 7.813, 17.169], [8.259, 2.699, 17.428], [7.842, 4.653, 16.421], [8.062, -0.092, 17.152], [7.118, 7.529, 14.385], [6.409, 2.56, 15.046], [1.704, 6.422, 15.434], [5.293, -0.082, 16.053], [4.338, 8.756, 17.975], [4.139, 0.427, 16.183], [8.437, 3.948, 17.262], [2.414, 6.038, 16.263], [9.291, 4.584, 18.058], [1.44, 2.711, 15.123], [1.263, 1.545, 14.782]]}, "run_times": ["melt and quench of 2 cells with the learned potential PET-MAD, 64 runs (167 atoms): 2,798 to 6,594 s each on 4 vCPUs (AMD EPYC, Intel Xeon).", "r²SCAN relaxation, 121 runs (167 atoms): 194 to 1,022 s each on 16 vCPUs (AMD EPYC, Intel Xeon).", "HSE06 single point, 4 runs (167 atoms): 457 to 934 s each on 16 vCPUs (AMD EPYC, Intel Xeon)."]}